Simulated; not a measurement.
{"formula": "MnSn4Te5", "space_group": "I4", "property": "phonon spectrum", "method": {"name": "harmonic phonons by finite displacements in r²SCAN+rVV10", "program": "Our DFT code for the forces and phonopy 4.13 for the interpolation, with our own scripts for the force constants and sums", "known_error": "In our tests of r²SCAN, 11 of 136 crystals with a measured structure had an imaginary mode, and in 7 crystals whose lowest mode was at 20i to 73i cm⁻¹, VASP's lay within 9 cm⁻¹ of it."}, "notes": ["Its magnetic state has less symmetry than its space group, as has any distortion that comes with it, which can split modes, and where it makes two kinds of one named point, the softer is listed.", "The band gap in r²SCAN+rVV10 is too small for Born charges, so the LO–TO splitting is left out near Γ, and the top of each band of modes may be too low. So may the highest frequency, and any gap between the bands may be too wide or not be real.", "A negative frequency is an imaginary one.", "Wavevectors q are in the reciprocal axes of the conventional cell. After ≡ comes the shortest equivalent one.", "The values leave out spin–orbit coupling.", "The remaining notes are on the crystal's structure and ground state.", "r²SCAN+rVV10 can choose the wrong magnetic order, or give one to a crystal that really has none."], "caution": "Some of these results are doubtful; see the notes after them.", "structure": {"cell": {"a": 9.836, "c": 6.28}, "sites": [["Mn", "2a", 0, 0, 0], ["Sn", "8c", 0.0987, 0.299, 0.5208], ["Te", "2a", 0, 0, 0.5327], ["Te", "8c", 0.0948, 0.2834, 0.0279]], "relaxed_in": "r²SCAN+rVV10", "starting_structure": "a calculated one from the Alexandria database"}, "values": {"has_imaginary_modes": null, "highest_frequency_cm-1": 144, "optical_frequencies_at_gamma_cm-1": [39, 45, 46, 46, 48, 48, 59, 61, 63, 66, 74, 74, 75, 77, 79, 79, 84, 90, 90, 92, 95, 108, 110, 110, 113, 126, 127], "frequencies_at_zone_boundary_cm-1": {"q = (1/2, 0, 1/2)": [23, 42, 46, 51, 55, 57, 64, 65, 69, 70, 77, 80, 84, 88, 91, 94, 97, 100, 101, 102, 106, 109, 110, 111, 112, 117, 127, 129, 137, 138], "q = (1/2, 1/2, 0)": [31, 31, 39, 39, 46, 47, 51, 52, 54, 55, 62, 65, 66, 67, 74, 74, 78, 80, 82, 84, 86, 91, 92, 99, 106, 111, 113, 127, 130, 141], "q = (0, 0, 1) ≡ (1, 0, 0)": [37, 37, 37, 38, 38, 46, 50, 52, 54, 54, 54, 61, 68, 68, 69, 74, 74, 77, 80, 86, 93, 95, 96, 96, 112, 112, 112, 117, 129, 129]}, "dispersion_cm-1": {"(ζ, 0, 0)": {"ζ = 0": [0, 0, 0, 39, 45, 46, 46, 48, 48, 59, 61, 63, 66, 74, 74, 75, 77, 79, 79, 84, 90, 90, 92, 95, 108, 110, 110, 113, 126, 127], "ζ = 1/2": [24, 31, 37, 43, 44, 47, 49, 52, 52, 55, 62, 63, 69, 71, 73, 73, 78, 78, 83, 84, 89, 93, 95, 97, 101, 112, 116, 120, 129, 140], "ζ = 1": [37, 37, 37, 38, 38, 46, 50, 52, 54, 54, 54, 61, 68, 68, 69, 74, 74, 77, 80, 86, 93, 95, 96, 96, 112, 112, 112, 117, 129, 129]}, "(ζ, ζ, 0)": {"ζ = 0": [0, 0, 0, 39, 45, 46, 46, 48, 48, 59, 61, 63, 66, 74, 74, 75, 77, 79, 79, 84, 90, 90, 92, 95, 108, 110, 110, 113, 126, 127], "ζ = 1/4*": [18, 24, 31, 38, 42, 46, 48, 50, 54, 56, 61, 62, 63, 67, 73, 74, 78, 82, 83, 87, 91, 93, 95, 99, 103, 108, 112, 116, 127, 136], "ζ = 1/2": [31, 31, 39, 39, 46, 47, 51, 52, 54, 55, 62, 65, 66, 67, 74, 74, 78, 80, 82, 84, 86, 91, 92, 99, 106, 111, 113, 127, 130, 141]}, "(0, 0, ζ)": {"ζ = 0": [0, 0, 0, 39, 45, 46, 46, 48, 48, 59, 61, 63, 66, 74, 74, 75, 77, 79, 79, 84, 90, 90, 92, 95, 108, 110, 110, 113, 126, 127], "ζ = 1/2*": [-23, -22, 25, 54, 57, 63, 64, 64, 73, 74, 78, 81, 86, 92, 93, 94, 94, 99, 101, 103, 106, 107, 108, 113, 114, 117, 122, 131, 131, 132], "ζ = 1": [37, 37, 37, 38, 38, 46, 50, 52, 54, 54, 54, 61, 68, 68, 69, 74, 74, 77, 80, 86, 93, 95, 96, 96, 112, 112, 112, 117, 129, 129]}}, "density_of_states": {"bin_width_cm-1": 10, "percent_of_modes": [0, 1, 3, 5, 6, 10, 11, 9, 12, 14, 11, 8, 4, 5, 1], "percent_imaginary": 0.8}, "mean_frequency_cm-1": null, "zero_point_energy_meV_per_atom": null, "vibrational_entropy_J_per_K_mol_atoms": null, "isochoric_heat_capacity_J_per_K_mol_atoms": null}, "ground_state": {"method": "r²SCAN+rVV10", "program": "our DFT code", "energy_above_hull_meV_per_atom": 30, "magnetic_order": "antiferromagnetic"}, "notes_on_the_results": {"notes": ["The force constants are from frozen waves at 8 distinct wavevectors, on a superlattice that is at least 12 Å across. The softest waves were calculated again with more k-points. 2 further waves were calculated apart, and the interpolation doesn't use them.", "With so small a gap the electrons are smeared by 0.15 eV, as a metal's are, which can put some of them across it.", "It isn't settled whether any mode is imaginary. Although no mode is imaginary at the wavevectors that were calculated, the interpolation makes 0.8% of the modes between them imaginary, down to 27i cm⁻¹. Calculated directly at q = (1/2, 0, 0), where it gave 25i, the lowest mode is 24 cm⁻¹. At its other dips, calculated directly, the lowest mode is 24 cm⁻¹ at q = (1/2, 0, 0) and 30 cm⁻¹ at q = (0, 0, 2/3). The interpolation dips at q = (0, 0, 2/5) and q = (1/6, 0, 1/6) too, where there is no direct result.", "The zone's boundary is listed only where a wave doubles the cell. The softest mode there has 71% of its kinetic energy on Te and 23% on Mn, and moves the atoms mostly along c.", "The sums over the modes don't count as values, since they need every mode to be real, which is in doubt. With every imaginary mode, which is 0.8% of all, taken as a real one of the same size, the sums over the zone give a mean frequency of 82 cm⁻¹, a zero-point energy of 15.2 meV per atom, and at 298 K an entropy of 50.5 and a heat capacity of 24.6 J/(K·mol of atoms).", "The forces are those of its calculated antiferromagnetic order at 0 K.", "The dispersion's lines are in the reciprocal axes of the conventional cell, and run from Γ up to the wave that doubles the primitive cell. A point with * is interpolated, which is least sure for the lowest branches, and can make a real mode imaginary. The moments make some equivalent directions unlike. Each line is only one of those, and its indices don't say which. Here the interpolation may well make the lowest modes too soft. Without the LO–TO splitting, its longitudinal modes may be too low at ζ = 0, and any interpolated point is less sure.", "The remaining notes are on the crystal's structure and ground state.", "The ground state's band edges weren't searched for again with spin–orbit coupling, so its gap with that may be too wide.", "Calculated moments can open a gap as narrow as this crystal's in one that is really a metal, as r²SCAN's do in TaSe₂, though a real gap may also be wider."]}, "run_times": {"this_property": ["Our DFT code, r²SCAN+rVV10 single point, 466 runs (spin-polarised): from 50 s (20 atoms, 144 k-points) to 11 min (80 atoms, 30 k-points) on 16 vCPUs, summing to 25 h.", "Our DFT code, r²SCAN+rVV10 single point, 62 runs (40 atoms, 160 k-points, spin-polarised): 4.8 to 16 min each on 32 vCPUs, summing to 7.6 h.", "phonopy, phonon spectrum and thermal properties from given force constants (10 atoms): 2 s on 4 vCPUs (AMD EPYC).", "phonopy, phonon density of states from given force constants (10 atoms): 2 s on 4 vCPUs (AMD EPYC).", "phonopy, phonon dispersion from given force constants (10 atoms): 2 s on 4 vCPUs (AMD EPYC).", "Together these used 649 vCPU-hours."]}}